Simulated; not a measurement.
{"formula": "MgCd4Te5", "space_group": "R3m", "property": "point defect", "of": {"defect": "interstitial Cd"}, "method": {"name": "r²SCAN+rVV10 supercell at one k-point, searched from several starting structures in PBEsol, corrected for its size, and set against HSE06's band edges", "program": "VASP 6.6.1, with our DFT code for the band edges and the permittivity, and pydefect 0.10.1 for the correction", "known_error": "This sort of defect wasn't checked systematically, but donors' levels deeper than 0.1 eV were 0.4 eV from measured ones on average, and anion vacancies' 0.6 eV; formation energies were 0.5 eV off for Schottky and Frenkel pairs, nearly all in halides, and a like calculation of neutral oxygen vacancies was 0.8 eV off."}, "notes": ["Charges from +2 to 0 were calculated, in a supercell of 70 atoms whose images lie 12.2 Å apart. There, at one mean-value k-point, away from Γ, VASP relaxed seven defect structures with PBEsol, and then, with r²SCAN+rVV10, the best at each charge that the defect held. A relaxation stops, often at its first step in the second functional, once it is predicted to gain under 4 meV more in the first or 8 meV in the second, and that gain is counted. One that runs out of steps may have up to 50 meV left. The size correction (after Kumagai and Oba) uses a static permittivity of 9.6 to 9.8 by axis.", "Only its likeliest places were calculated, so a lower one may have been missed. Only the nearest neighbours are listed, so longer bonds may be left out.", "The remaining notes are on the crystal's structure and ground state.", "The gap in r²SCAN+rVV10 is typically 20 to 30% too narrow, by our tests.", "With spin–orbit coupling a gap in r²SCAN+rVV10 is usually too narrow, so it needn't be nearer the real one than the gap without."], "caution": "Some of these results are doubtful; see the notes after them.", "structure": {"cell": {"a": 4.601, "c": 56.287}, "sites": [["Mg", "3a", 0, 0, 0], ["Cd", "3a", 0, 0, 0.1998], ["Cd", "3a", 0, 0, 0.3991], ["Cd", "3a", 0, 0, 0.6001], ["Cd", "3a", 0, 0, 0.7995], ["Te", "3a", 0, 0, 0.1496], ["Te", "3a", 0, 0, 0.3488], ["Te", "3a", 0, 0, 0.5499], ["Te", "3a", 0, 0, 0.7493], ["Te", "3a", 0, 0, 0.9504]], "relaxed_in": "r²SCAN+rVV10", "starting_structure": "a calculated one from the Alexandria database"}, "values": {"host_band_gap_eV": 1.78, "stable_charges": null, "transition_levels": [{"charges": "+2/+1", "above_valence_band_eV": null, "below_conduction_band_eV": null}, {"charges": "+1/0", "above_valence_band_eV": null, "below_conduction_band_eV": null}], "formation_energy_with_fermi_level_at_valence_band_top_eV": {"+2": -0.63, "+1": null, "0": 2.27}, "formation_energy_with_fermi_level_in_mid_gap_eV": null, "growth_for_these_energies": {"favours_the_defect": "most", "chemical_potentials_from_elements_at_0_K_eV": {"Cd": 0.0}, "in_equilibrium_with": ["elemental Cd"]}, "opposite_growth": {"chemical_potentials_from_elements_at_0_K_eV": {"Cd": -0.94}, "in_equilibrium_with": ["solid CdTe from the Materials Project", "solid MgTe from the Materials Project", "solid MgTe₂ from the Materials Project"], "adds_to_formation_energy_eV": 0.95}, "unpaired_electrons": {"+2": 0, "+1": 1, "0": 0}}, "ground_state": {"method": "r²SCAN+rVV10", "program": "our DFT code", "energy_above_hull_meV_per_atom": 1, "magnetic_order": "none"}, "notes_on_the_results": {"notes": ["Aligned by the mean electrostatic potential, HSE06's valence-band top lies 0.23 eV below r²SCAN+rVV10's, and its conduction-band bottom 0.16 eV above r²SCAN+rVV10's, whose gap is 1.39 eV with the supercell's settings. These values leave out spin–orbit coupling, which narrows the ground state's gap by 0.26 eV. Unless it is said below, a deep level stays put while those edges move, so its depth changes by that edge's shift.", "The charges' crossing (+2/0) lies 1.45 eV above the valence-band top.", "At a charge of +2, it has 4 Te at 2.84 Å, 3 Cd at 3.36 Å and 3 Mg at 3.38 to 3.41 Å. At a charge of 0, it has 4 Te at 3.06 to 3.09 Å, 3 Cd at 3.12 to 3.22 Å and 3 Mg at 3.19 to 3.26 Å. At a charge of +1 the defect has the localised electron. 31% of its orbital is on one Cd, with 29% in all on four Te nearby. The Cd's 4 bonds to Te, of 2.84 Å, lengthen by 0.09 Å.", "These energies put the crystal 1 meV per atom above its competing phases of other formulas, which is within the functional's error, so it is taken as level with them, which narrows the chemical potentials' range or fixes them.", "The following capture's numbers are only for information, and aren't settled, since the energy of one of its two charges isn't. At a charge of +1 the defect can capture a hole from the valence-band top, which frees 1.27 eV. The atoms then move, by 3.5 amu^½ Å in mass-weighted distance, and give 0.32 eV to phonons, so the emission peaks at 0.96 eV. Of that relaxation, 0.07 eV is the correction for the cell's size, mostly for the ions' polarisation beyond it. The motion and its forces are only those within the cell. By the forces that set off that motion, the phonons' mean energy is 18 meV, and so the Huang–Rhys factor is 17. That makes the band 0.18 eV wide at half its height in the cold, and 0.31 eV at 300 K. The two states' parabolas cross 0.72 eV up, which is the classical barrier to capture without light. Any error in HSE06's gap passes into these energies.", "No run was made at a negative charge, since the search stops where PBEsol shows no level of the defect's own for more electrons, so such a state isn't ruled out.", "At a charge of +1 the electron is loosely trapped. In our tests such ones came out up to 1.1 eV deeper than in HSE06, so that charge's energy and levels aren't settled. That charge may be the lowest in mid-gap, so the energy there isn't settled.", "These numbers aren't settled, and are only for information. The charges that came out stable are +2, +1 and 0. With the Fermi level at the valence-band top, the formation energy came out at 0.65 eV at a charge of +1. A localised carrier's energy is from an orbital of the distorted cell without it, and moves with its band edge from r²SCAN to HSE06. Counted from the valence-band top, the runs put the level (+2/+1) at 1.27 eV and the level (+1/0) at 1.62 eV. In mid-gap the formation energy came out at 1.16 eV.", "With the Fermi level less than 0.31 eV above the valence-band top its energy is below zero, so it would form until it had pushed the Fermi level back."]}, "run_times": {"this_property": ["Our DFT code, r²SCAN single point, 2 runs (10 atoms): 10 s (25 k-points) and 19 s (128 k-points) on 4 vCPUs (AMD EPYC).", "Our DFT code, r²SCAN single point with band energies, 3 runs (10 atoms): from 15 s (25 k-points, bands at 7 k-points) to 30 s (64 k-points, bands at 4 k-points) on 4 vCPUs, summing to 71 s.", "Our DFT code, HSE06 single point (10 atoms, 49 k-points): 62 s on 16 vCPUs (AMD EPYC).", "Our DFT code, r²SCAN DFPT Γ-point phonons, permittivity and Born charges with their ground state (10 atoms, 100 k-points, further k-points of its own for the field's response): 2.1 min on 16 vCPUs (AMD EPYC).", "pydefect, finite-size charge corrections, 12 runs: 1 to 4 s each on 4 vCPUs (AMD EPYC), summing to 34 s.", "Its runs, timed or not, include those on the perfect crystal, and any on an element, but not those behind its hull of competing phases."]}}